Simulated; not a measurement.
{"formula": "Cs3MnO3", "space_group": "P-1", "property": "effective masses", "method": {"name": "r²SCAN without spin–orbit coupling or phonons, as the bare bands' conductivity masses, averaged over each edge's carriers at 300 K", "program": "The DFT code and BoltzTraP2 26.3.1"}, "notes": ["A carrier's mass is the harmonic mean over directions.", "The distance to the next band is the least at one k-point, among the states within 0.1 eV of the edge.", "The moments are held in their order, which a real crystal may have lost at 300 K. Another order, even of nearly the same energy, can halve or double a heavy mass.", "Coordinates of k are in the reciprocal axes of the conventional cell.", "The remaining notes are on the crystal's structure and ground state.", "r²SCAN can choose the wrong magnetic order, or give one to a crystal that really has none."], "caution": "Some of these results are doubtful; see the notes after them.", "structure": {"cell": {"a": 6.959, "b": 7.392, "c": 7.363, "alpha": 77.99, "beta": 63.38, "gamma": 89.33}, "sites": [["Cs", "2i", 0.0094, 0.1594, 0.1445], ["Cs", "2i", 0.4304, 0.9548, 0.292], ["Cs", "2i", 0.4618, 0.5337, 0.7487], ["Mn", "2i", 0.0061, 0.6469, 0.3401], ["O", "2i", 0.1391, 0.6004, 0.5259], ["O", "2i", 0.2208, 0.2299, 0.676], ["O", "2i", 0.2383, 0.7736, 0.097]], "relaxed_in": "r²SCAN", "starting_structure": "a calculated one from the Open Quantum Materials Database"}, "values": {"electron_mass_mₑ": 3.0, "electron_masses_by_direction_mₑ": {"at 35° from the normal to the ac plane": 1.7, "at 29° from c": 4.1, "at 45° from b": 6.2}, "electron_density_of_states_mass_mₑ": 2.7, "effective_density_of_conduction_states_at_300_K_per_cm3": 1.1e+20, "conduction_bottom_at": "Γ", "distance_to_the_next_conduction_band_of_its_spin_eV": 0.09, "hole_mass_mₑ": 17, "hole_masses_by_direction_mₑ": {"at 43° from the normal to the ab plane": 8.4, "at 34° from b": 28, "at 26° from a": 49}, "hole_density_of_states_mass_mₑ": 12, "effective_density_of_valence_states_at_300_K_per_cm3": 1e+21, "valence_top_at": "zone-boundary point k = (0, 0.5, 0.5)", "distance_to_the_next_valence_band_of_its_spin_eV": 0.01}, "ground_state": {"method": "r²SCAN", "program": "dft", "energy_above_hull_meV_per_atom": 0, "magnetic_order": "antiferromagnetic"}, "notes_on_the_results": {"notes": ["The gap of these bands, 1.80 eV, is well under HSE06's, 3.13, but HSE06 can overstate the gaps of such compounds, so either may be the nearer.", "The remaining notes are on the crystal's structure and ground state.", "Without a U, the gap in r²SCAN of a compound with moments on an open d shell can be several times too narrow."], "on_the_method": {"known_error": "We have no test on magnets or on bands as narrow as its holes', whose masses depend strongly on the functional, and whose real carriers often hop as small polarons."}}, "run_times": {"this_property": ["r²SCAN single point with band energies, 5 runs (14 atoms, 140 k-points, spin-polarised): from 73 s (bands at 71 k-points) to 2.8 min (bands at 320 k-points) on 16 vCPUs (AMD EPYC), summing to 9.4 min.", "BoltzTraP2, band interpolation and Boltzmann transport (14 atoms, 8 bands, 421 irreducible k-points): 9 s on 4 vCPUs (AMD EPYC).", "Together these used 2.5 vCPU-hours."]}}